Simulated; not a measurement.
{"formula": "SrNiIn", "space_group": "C2/m", "property": "Bader charges", "method": {"name": "r²SCAN, with Bader's analysis of the density", "program": "our DFT code", "known_error": "In our tests on over 100 crystals, our DFT code's and VASP's mean charges of an element differed by 0.01 e in the median, and by about 0.3 e at most, in perchlorates, where our DFT code's match a calculation with all the electrons."}, "notes": ["A Bader charge is not an oxidation state: in a salt it's usually smaller, and in an alloy it also counts how the atoms share the space.", "Our own script averages the atoms' charges, and gives any maximum of the density on a bond between two like atoms of a non-metal or metalloid to those atoms.", "Electrons between the atoms, as in an electride, count as an atom's unless the density has a maximum there."], "structure": {"cell": {"a": 12.744, "b": 4.216, "c": 5.669, "beta": 100.9}, "sites": [["Sr", "4i", 0.1218, 0, 0.3225], ["Ni", "4i", 0.2169, 0, 0.8964], ["In", "4i", 0.4016, 0, 0.1864]], "relaxed_in": "r²SCAN", "starting_structure": "a calculated one from the Alexandria database"}, "values": {"mean_charges_e": {"Sr": 1.31, "Ni": -0.74, "In": -0.58}, "mean_basin_volumes_Å3": {"Sr": 21.0, "Ni": 20.6, "In": 33.1}}, "ground_state": {"method": "r²SCAN", "program": "our DFT code", "energy_above_hull_meV_per_atom": 44, "magnetic_order": "none"}, "run_times": {"this_property": ["Our DFT code, r²SCAN single point with Bader charges (6 atoms, 588 k-points): 32 s on 4 vCPUs (AMD EPYC)."]}}